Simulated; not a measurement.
{"formula": "CsKI2", "space_group": "R-3m", "property": "effective masses", "method": {"name": "r²SCAN+rVV10 without spin–orbit coupling or phonons, as the bare bands' conductivity masses, averaged over each edge's carriers at 300 K", "program": "The DFT code and BoltzTraP2 26.3.1", "known_error": "In our tests against HSE06 with spin–orbit coupling, r²SCAN's mean masses were 8% off for the electrons of 12 semiconductors and 13% off for the holes of nine, which were mostly too light."}, "notes": ["A carrier's mass is the harmonic mean over directions.", "The distance to the next band is the least at one k-point, among the states within 0.1 eV of the edge.", "Spin–orbit coupling on its heavy atoms can change the masses markedly.", "The remaining notes are on the crystal's structure and ground state.", "The gap of a halide in r²SCAN+rVV10 is typically 25 to 35% too narrow, by our tests.", "With spin–orbit coupling a gap in r²SCAN+rVV10 is usually too narrow, so it needn't be nearer the real one than the gap without."], "structure": {"cell": {"a": 5.151, "c": 25.747}, "sites": [["Cs", "3a", 0, 0, 0], ["K", "3b", 0, 0, 0.5], ["I", "6c", 0, 0, 0.2412]], "relaxed_in": "r²SCAN+rVV10", "starting_structure": "a calculated one from the Alexandria database"}, "values": {"electron_mass_mₑ": 0.35, "electron_masses_by_direction_mₑ": {"in the ab plane": 0.36, "along c": 0.35}, "electron_density_of_states_mass_mₑ": 0.35, "effective_density_of_conduction_states_at_300_K_per_cm3": 5.1e+18, "conduction_bottom_at": "Γ", "distance_to_the_next_conduction_band_eV": 1.37, "hole_mass_mₑ": 2.5, "hole_masses_by_direction_mₑ": {"in the ab plane": 2.5, "along c": 2.6}, "hole_density_of_states_mass_mₑ": 3.9, "effective_density_of_valence_states_at_300_K_per_cm3": 1.9e+20, "valence_top_at": "Γ", "distance_to_the_next_valence_band_eV": 0.0}, "ground_state": {"method": "r²SCAN+rVV10", "program": "dft", "energy_above_hull_meV_per_atom": 28, "magnetic_order": "none"}, "run_times": {"this_property": ["r²SCAN+rVV10 single point with band energies, 4 runs (4 atoms, 49 k-points): from 6 s (bands at 35 k-points) to 16 s (bands at 178 k-points) on 4 vCPUs (Intel Xeon), summing to 41 s.", "r²SCAN+rVV10 single point with band energies, 2 runs (4 atoms, 49 k-points, bands at 320 k-points): 9 to 12 s each on 16 vCPUs (Intel Xeon).", "BoltzTraP2, band interpolation and Boltzmann transport (4 atoms, 6 bands, 379 irreducible k-points): 14 s on 4 vCPUs (AMD EPYC).", "Together these used 9.3 vCPU-minutes."]}}